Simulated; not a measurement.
{"material": "Pca2₁ ZrO₂(100) on Fm-3m TaC(100)", "what": "A dielectric film's permittivity, and the inverse capacitance of its ideal interface, calculated in r²SCAN+rVV10", "check_against_measurements": "The interface capacitance from this method failed its check against measurements, so it is only an ideal, abrupt interface's and shouldn't be taken for a real device's. On six measured capacitors it did worse than guessing, being about 60 m²/F too low for two of amorphous Al₂O₃, for which sapphire stood in, and from 7 too low to 9 too high for the others. The permittivities were far better than guessing, but also missed the bars that were set beforehand: the static one through a few crystals with soft modes, and the electronic one narrowly.", "cell": {"method": "Both lattices are from r²SCAN+rVV10 in VASP, and the electrode is strained to fit the film. This is the pair's smallest fit, whose faces needn't be those that would grow. The learned potential PET-MAD, with D3's dispersion, relaxed 32 placings and chose the endings and how the two lie. r²SCAN+rVV10 in our DFT code then relaxed the stack to 0.01 eV/Å, within any symmetry that it nearly had, and with the electrode's last 3 Å held where that potential left it. The DFT runs have no spin. It wasn't searched for unstable modes, and nothing tests whether the two would react.", "film": {"bulk_lattice_lengths_A": [5.272, 5.064, 5.085], "atoms": 108, "thickness_between_outer_atoms_A": 23.0, "plane_at_the_interface_before_relaxing": "2 O"}, "electrode": {"bulk_lattice_lengths_A": [4.455, 4.455, 4.455], "atoms": 50, "thickness_between_outer_atoms_A": 9.0, "plane_at_the_interface_before_relaxing": "5 Ta and 5 C", "strain_in_the_plane": "+2.1% and +1.7%"}, "shortest_distance_across": "2.08 Å, from the electrode's Ta to the film's O"}, "definitions": "The permittivity is along the film's normal. For a film of thickness t, 1/C per area is t/(ε ε₀) plus this one interface's inverse capacitance, and a capacitor's other interface adds its own. t counts from where the film would begin if all its atoms had the density of its middle, and each Å by which that plane is moved into the film adds 11.29/ε m²/F. A negative value only means that the film acts thinner than t. The added oxide thickness is the same quantity in Å of SiO₂. The electrode's imperfect screening is included. A small part of that, the Fermi level's rise within its bands, was worked out from its levels outside the program. Here t counts from 1.32 Å above the electrode's highest atom. Our DFT code's own output counts t from the input's dielectric_boundary, midway between the two sides, and lacks that small part, so it prints another value.", "with_relaxed_ions": {"method": "r²SCAN+rVV10, on 4×4 k-points with 0.15 eV of Gaussian smearing. A charged sheet over the film draws in 3×10¹² electrons per cm², and the values come from a straight line through the potential's change in the film. The ions relax in its field, at 0 K, with the film free along its normal and in shear but clamped in its plane. Constant forces cancel those that the first relaxation left.", "program": "Our DFT code (PAW, 500 eV)", "known_error": "The permittivity was a median of 4% from measurements at room temperature, on 39 crystals, but four of the five measured above 30 came out 18 to 110% too high. The inverse capacitance failed its check, and in trials on about 40 stacks a thicker film, a tighter relaxation or an electrode's finer k-mesh moved it by up to 0.8 m²/F, but for one that then fell into another structure.", "warnings": ["Some of these results are doubtful; see the notes after them."], "errors_from_the_lines_bend_and_any_leak_alone": {"permittivity": 0.4, "inverse_capacitance_m2_per_F": 0.1}, "static_permittivity": 21.1, "inverse_interface_capacitance_m2_per_F": 0.1, "added_oxide_thickness_A": 0.0, "notes_on_the_results": {"warnings": ["The gate stack's results may be inaccurate because the permittivity varies by 1.9% near the middle of the film. Use a thicker film of one material."]}}, "with_frozen_ions": {"method": "r²SCAN+rVV10, on 4×4 k-points with 0.15 eV of Gaussian smearing. A charged sheet over the film draws in 3×10¹² electrons per cm², and the values come from a straight line through the potential's change in the film. The ions are frozen.", "program": "Our DFT code (PAW, 500 eV)", "known_error": "The permittivity was 5% too high on average, against 36 measured crystals. This inverse capacitance wasn't compared with measurements. A k-mesh twice as fine moved it by up to 0.3 m²/F on ten electrodes. VASP repeated it within 0.5 on five of the six stacks that had a value in both codes.", "errors_from_the_lines_bend_and_any_leak_alone": {"permittivity": 0.04, "inverse_capacitance_m2_per_F": 0.2}, "electronic_permittivity": 4.91, "inverse_interface_capacitance_m2_per_F": -0.5, "added_oxide_thickness_A": -0.2}, "bulk_crystal": {"method": "The dielectric response of the film's bulk crystal in r²SCAN+rVV10, along the film's normal, at 0 K and in a fixed cell", "program": "our DFT code", "known_error": "Against measurements, the electronic value was 5% too high on average (41 crystals). The static one was a median of 5% off (43), but up to 60% too high where a mode is soft, and over three times too high in rutile.", "pressure_at_this_lattice_GPa": -0.3, "static_permittivity": 21.5, "electronic_permittivity": 4.96}, "structure": {"about": "As relaxed above. The first 108 atoms are the film's.", "cell_in_the_plane_A": [[5.064, 5.085], [-5.064, 5.085]], "symbols": "O O Zr Zr O O O O Zr Zr O O O O Zr Zr O O O O Zr Zr O O O O Zr Zr O O O O Zr Zr O O O O Zr Zr O O O O Zr Zr O O O O Zr Zr O O O O Zr Zr O O O O Zr Zr O O O O Zr Zr O O O O Zr Zr O O O O Zr Zr O O O O Zr Zr O O O O Zr Zr O O O O Zr Zr O O O O Zr Zr O O Ta C Ta C Ta C Ta C Ta C Ta C Ta C Ta C Ta C Ta C Ta C Ta C Ta C Ta C Ta C Ta C Ta C Ta C Ta C Ta C Ta C Ta C Ta C Ta C Ta C", "positions_A": "0.00 8.89 39.87; -2.58 6.20 39.70; 1.19 2.52 38.93; -1.26 5.01 38.78; 2.69 3.47 38.06; 0.06 1.24 37.84; 0.07 3.77 37.27; -2.34 5.94 36.97; -1.25 7.59 36.32; -3.89 5.03 36.06; 2.20 3.32 35.42; -0.18 6.31 35.06; -0.20 8.85 34.69; -2.87 5.83 34.28; 1.15 2.51 33.69; -1.23 5.04 33.39; 2.82 3.26 32.80; 0.13 1.22 32.36; 0.14 3.76 32.08; -2.24 5.79 31.61; -1.22 7.59 31.05; -3.92 5.04 30.74; 2.15 3.23 30.17; -0.22 6.31 29.69; -0.23 8.85 29.46; -2.91 5.77 28.96; 1.14 2.50 28.41; -1.22 5.04 28.09; 2.84 3.22 27.54; 0.15 1.22 27.05; 0.15 3.76 26.82; -2.22 5.76 26.31; -1.21 7.59 25.77; -3.91 5.03 25.45; 2.16 3.23 24.89; -0.22 6.31 24.40; -0.23 8.84 24.20; -2.90 5.75 23.65; 1.15 2.50 23.15; -1.20 5.04 22.78; 2.82 3.20 22.20; 0.12 1.19 21.86; 0.22 3.73 21.55; -2.21 5.80 20.90; -1.15 7.58 20.47; -3.98 4.98 20.32; 2.37 3.33 19.34; -0.09 6.30 19.10; -0.17 8.88 18.98; -2.85 6.48 17.19; 0.31 2.27 17.45; -1.01 5.35 17.31; 1.05 4.22 16.96; 4.39 5.58 16.91; 0.00 3.80 39.87; 2.48 6.20 39.70; 1.19 7.61 38.93; 3.80 5.01 38.78; -2.37 3.47 38.06; 0.06 6.32 37.84; 0.07 8.86 37.27; 2.72 5.94 36.97; -1.25 2.51 36.32; 1.17 5.03 36.06; -2.86 3.32 35.42; -0.18 1.23 35.06; -0.20 3.76 34.69; 2.19 5.83 34.28; 1.15 7.59 33.69; 3.83 5.04 33.39; -2.25 3.26 32.80; 0.13 6.31 32.36; 0.14 8.85 32.08; 2.82 5.79 31.61; -1.22 2.50 31.05; 1.15 5.04 30.73; -2.91 3.23 30.17; -0.22 1.22 29.70; -0.23 3.76 29.46; 2.15 5.77 28.96; 1.15 7.59 28.41; 3.84 5.04 28.09; -2.22 3.22 27.54; 0.15 6.31 27.04; 0.16 8.85 26.83; 2.83 5.76 26.33; -1.22 2.49 25.78; 1.13 5.04 25.46; -2.92 3.21 24.91; -0.21 1.22 24.44; -0.23 3.77 24.18; 2.14 5.77 23.70; 1.15 7.57 23.14; 3.79 5.02 22.84; -2.23 3.25 22.24; 0.16 6.29 21.75; 0.14 8.82 21.63; 2.85 5.74 21.06; -1.14 2.48 20.50; 1.18 4.96 20.08; -2.86 3.33 19.66; 0.17 1.33 19.30; -0.34 3.76 18.98; 2.36 5.88 18.46; 1.48 7.59 17.95; 3.26 4.05 17.51; -1.90 3.44 17.03; -0.29 7.45 16.91; -2.95 6.50 6.21; -3.96 4.46 6.00; -3.96 4.46 8.33; -1.93 3.44 8.26; -2.94 6.50 10.51; -3.96 4.46 10.51; -3.95 4.47 12.70; -2.94 6.50 12.71; -2.94 6.43 14.88; -3.95 4.45 14.93; 4.14 5.48 6.21; 3.13 3.44 6.00; 3.13 3.44 8.33; 0.09 7.51 8.26; 4.14 5.48 10.50; 3.13 3.44 10.52; 3.14 3.46 12.75; 4.15 5.48 12.69; 4.14 5.50 14.85; 3.13 3.48 15.02; -1.94 3.45 6.21; 2.11 6.50 6.00; 2.12 6.49 8.33; 4.14 5.48 8.26; -1.93 3.44 10.49; 2.11 6.49 10.51; 2.11 6.53 12.74; -1.93 3.44 12.70; -1.98 3.36 14.88; 2.09 6.48 15.04; 0.09 7.51 6.21; -0.92 5.48 6.00; -0.92 5.48 8.33; 1.10 4.46 8.26; 0.09 7.50 10.50; -0.92 5.48 10.53; -0.94 5.45 12.78; 0.08 7.50 12.70; 0.12 7.59 14.86; -0.93 5.44 15.03; 1.10 4.46 6.21; 0.09 2.43 6.00; 0.09 2.43 8.33; -2.95 6.49 8.26; 1.11 4.46 10.49; 0.10 2.43 10.52; 0.10 2.40 12.75; 1.10 4.45 12.71; 1.13 4.52 14.90; 0.11 2.41 14.99"}, "run_times": ["structure search with the learned potential PET-MAD and D3 (158 atoms): 362 s on 16 vCPUs (AMD EPYC).", "r²SCAN+rVV10 relaxation of the stack in our DFT code (158 atoms): 444 s on 32 vCPUs (AMD EPYC).", "r²SCAN+rVV10 gating of the stack with frozen ions in our DFT code (158 atoms): 641 s on 32 vCPUs (AMD EPYC).", "r²SCAN+rVV10 gating of the stack with relaxed ions in our DFT code (158 atoms): 3,439 s on 60 vCPUs (Intel Xeon).", "r²SCAN+rVV10 dielectric response of the bulk crystal in our DFT code (12 atoms): 41 s on 16 vCPUs (AMD EPYC)."]}